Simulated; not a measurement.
{"film": "amorphous Ga–Zn oxide (Ga:Zn = 2:1)", "defect": "one added H", "series": "Added H atoms in amorphous Ga–Zn oxide (Ga:Zn = 2:1), from site to site", "method": "Plane-wave PAW DFT in our DFT code, at the one k-point (¼, ¼, ¼) and at the film's own fixed lattice. r²SCAN found the structures, with the middle of a smooth cutoff at 330 eV in the searches and then at 540 eV. HSE06, DD-PBE0 and HISS are single points at those structures, at 510 eV. DD-PBE0 has 1/ε∞ = 0.313 of exact exchange, by the film's calculated ε∞, and HISS is a double range-separated hybrid. An even number of electrons was relaxed without spin, and then tested for a lower magnetic state in r²SCAN, but in the hybrids only at saddles with a narrow gap. \"HSE06, relaxed\" is no single point, but has each structure converged again in HSE06. At each charge DFT relaxed starting structures about the site, and for a full shell that stayed there a learned potential proposed more. The lowest form at the site was taken, which needn't be the lowest in the cell. Where hops were searched, it then settled, step by step, into any lower minimum that it reaches with its electrons kept, either over less than 0.2 eV or, if that minimum is no hop away, by a way no higher than its lowest hop. Values are for the settled form unless they say otherwise. H was searched throughout one sphere, of radius 3.5 Å about an O, so its forms lie at different places. At +1 it's a hydroxyl. At −1 it was searched as H⁻ on metal, and separately as a hydroxyl beside two electrons that metals trap within 4.2 Å of the H, and a level takes the lower of those in each method unless it says otherwise. That second search mostly began by drawing two metals together as the O between them made way. It had no learned potential, hops or settling, so how fast its form arises is unknown, and charge 0 wasn't started from it. A formation energy has the Fermi level at the conduction edge, counts O from ½O₂ and H from ½H₂ at rest, and has Kumagai and Oba's correction for a charge's images. A level (q/q′) is the Fermi level at which those charges tie. Levels are counted from the same method's conduction edge in the perfect cell, with its atoms at rest, so a negative one is in the gap and a positive one in the band. That edge is at Γ, from a 2×2×2 mesh. Electrons that spread over more than a quarter of the atoms are the band's, and give no value. Atoms' shares and charges, lengths and harmonic wavenumbers are r²SCAN's. A free energy adds the ideal gas and three modes for each atom that comes or goes, and no other change in the film's vibrations or edges. To see whether the glass itself had relaxed, each full shell's form was undone, with any missing O put back in the best of up to 25 holes. A form one hop away wasn't, and may include such a gain. It's the end of one of the lowest few hops, and others may end lower. In, Ga and Zn count as bonded to O within 2.65, 2.35 and 2.5 Å, and to H within 2.45, 2.2 and 2.25. A bond to O is broken or made if it passes that by 0.15 Å on both sides. Coordinates are in Å from the O, the vacant site, the H or the middle of two H.", "film's_making": "The film is modelled by 8 cubic, periodic and stoichiometric cells of 168 atoms, with no surface and no hydrogen of their own. A learned potential cooled each from a melt, at 10 K/ps from 1,900 to 700 K, at no pressure. r²SCAN relaxed the cells to zero pressure, though a cube keeps a shear stress of about 1 GPa, and aged them: it put a vacancy (neutral, and +2) or a proton at each O, or a hydride beside each metal atom, relaxed, undid that and relaxed again, and kept any form that was over 0.04 eV lower with no O–O or metal–metal bond. A wider search can still find lower ones. A sputtered or ALD film isn't made so, and its structure may differ.", "known_errors": "At 34 sites r²SCAN's search was repeated with twice the effort and another seed. Of their 60 forms, 49 kept their energy within 0.05 eV. Seven came out lower, by up to 0.4 eV (about 30% of r²SCAN's gap), and four higher, by up to 0.75. Forms in five compositions were relaxed again in cells eight times as large, in r²SCAN at the lower cutoff and with no new search. Some bare vacancies then gave their electrons to the band, and fell by 0.4 to 1.5 eV (30% of r²SCAN's gap or more), so the small cell can hold forms that a film wouldn't. They were all three neutral ones whose filled level lay within 0.3 eV of the conduction edge, three of 13 from there to 0.7, and seven of nine at +1 within 0.6, but none of 13 deeper forms. With electrons kept at the defect, 39 levels moved by 0.05 eV (root mean square; 4% of that gap), and 81 formation energies by 0.06, but 20 others, in which more than five atoms move over 0.5 Å, by 0.18 (15%). At the same structures, 16 r²SCAN levels differed in VASP by 0.04 eV, and 40 formation energies by 0.07 (root mean squares; 3 and 5% of the gap). From each method's conduction edge, 29 levels lay on average 0.57 eV higher in r²SCAN than in the RPA with G₀W₀'s edge, and 0.40 higher in HSE06 (19 and 14% of G₀W₀'s gap). DD-PBE0's and HISS's differed from the RPA's by 2 and 5% of it (root mean squares), though their gaps are 17% wider. Those tests were made before the hydroxyl was searched at −1. With about twice the starts its energy stayed within 0.05 eV at 17 of 24 sites, fell at six, by up to 0.3 eV (about 25% of r²SCAN's gap), and rose at one, by 0.4. A site then also starts from the whole cell's other minima, which lowered about one in eight, by a median of 0.3 eV and up to 1.2. Others may be missed by as much. In cells eight times as large, 20 forms with two electrons trapped beside one H were relaxed again too. Five of the nine whose filled level lay over r²SCAN's conduction edge or within 0.3 eV of it gave them to the band, but none of 11 deeper ones. With their electrons kept, their levels moved by 0.05 eV (root mean square; 3% of r²SCAN's gap). With the hydroxyl, 13 r²SCAN levels differed in VASP by 0.02 eV (2% of the gap), and 11 lay on average 0.57 eV over the RPA's, HSE06's 0.36 over, DD-PBE0's 0.04 under and HISS's 0.06 over (19, 12, 1 and 2% of G₀W₀'s gap). The correction for images puts its whole charge at the H, which by a model of two point charges lowers its level by about 0.02 eV.", "lab_check": "We found no measured thermodynamic level or formation energy of this defect in an amorphous film, so those and their trends with composition are unchecked. r²SCAN and HSE06 make H a shallow donor in crystalline ZnO, In₂O₃ and β-Ga₂O₃, as H or muonium is observed to be, while DD-PBE0 and HISS put its (+1/−1) level 0.3 eV under β-Ga₂O₃'s conduction edge. In dense amorphous InGaZnO₄ each method makes the lowest H⁺ stabler than the lowest H⁻ up to the conduction edge, in all eight cells, and in HSE06 no neutral atom was stable at any of 58 sites, as measured carriers and muons imply. A hydroxyl beside two trapped electrons, which was searched after that check, is stabler than the cell's lowest H⁺ at the edge in one of them in DD-PBE0 and HISS, and in none in r²SCAN or HSE06. With no bar set, H⁻'s filled level there (at the 50 or so sites where it stood out from the valence band) was on average 27% shallower in HSE06 than a measured state that grows with H but may be OH's, and 3 to 6% deeper in HISS and DD-PBE0. Five of hydrogen's harmonic wavenumbers in crystalline ZnO and In₂O₃ were 5.3% from measured ones in r²SCAN (root mean square, with the stretches' anharmonicity taken out), which just misses our bar of 5%. HSE06's gap of amorphous InGaZnO₄ is 21% under measured ones, and DD-PBE0's and HISS's are 8 to 9% over.", "cell": {"atoms": "Ga48 Zn24 O96", "side_Å": 12.83, "film's_density_g/cm³": 5.08}, "site": "cell 1, site 101, an O that was chosen at random, apart from its cell's others", "cell's_gap_eV": {"r²SCAN": 2.09, "HSE06": 3.31, "DD-PBE0": 4.66, "HISS": 4.27, "HSE06, relaxed": 3.34}, "calculated_static_permittivity_in_the_correction": 10.4, "charges": [{"charge": "+1", "starting_structures": "56, of which 4 went to another place or bonding", "hydrogen_is": "a hydroxyl", "hydrogen": [{"nearest_O_Å": 1.001, "next_O_Å": 1.59, "between_those_O_Å": 2.59, "nearest_O's_metals": "Ga at 1.86 Å (4 O), Zn at 1.93 Å (4 O)", "Bader_charge_e": 0.63}], "from_the_chosen_site_Å": 3.08, "film's_change": {"furthest_move": "Zn by 0.82 Å", "move_over_0.5_Å": "1 Zn and 2 O", "bonds_broken": "1 Ga–O and 2 Zn–O", "bonds_made": "1 Zn–O"}, "atoms_within_3.5_Å_xyz": "H 0.00 0.00 0.00; O 0.58 -0.35 -0.74; O -0.90 0.40 1.25; Zn -1.29 -1.48 1.23; Ga 1.95 0.89 -0.98; Zn -0.17 -1.20 -2.31; O -2.16 1.26 -1.21; Zn -2.01 1.88 0.63; O 0.90 2.13 -1.93; O 2.40 1.75 0.54; Ga -0.83 1.72 -2.39; Ga -0.27 0.86 2.93; O 0.28 -2.61 1.64; Zn 1.02 3.03 1.04; O -0.76 3.37 0.53", "H's_wavenumbers_cm⁻¹": [2964, 1252, 893], "formation_energy_eV": {"r²SCAN": -0.07, "HSE06": 0.15, "DD-PBE0": 0.65, "HISS": 0.41, "HSE06, relaxed": 0.18}, "of_which_the_images'_correction_in_r²SCAN_eV": 0.14, "to_add_for_a_free_energy_eV": {"for its H, against 0.05 bar of H₂": {"100 °C": 0.43}}}, {"charge": "0", "searched_without": "any start from the hydroxyl beside trapped electrons, which with one electron may be a form too, and the lowest", "starting_structures": "2, of which 1 trapped their charge elsewhere in the film and 1 gave electrons to the conduction band", "no_form": "r²SCAN found none here, and the hybrids weren't tried."}, {"charge": "−1", "searched_as": "H⁻ on metal", "starting_structures": "45, of which 11 went to another place or bonding", "hydrogen_is": "H on metal", "hydrogen": [{"nearest_O_Å": 2.384, "its_metals": "Ga at 1.56 Å (3 O), Ga at 2.13 Å (4 O)", "Bader_charge_e": -0.43}], "from_the_chosen_site_Å": 2.74, "film's_change": {"furthest_move": "Ga by 1.24 Å", "move_over_0.5_Å": "1 Ga, 3 O and 1 Zn", "bonds_broken": "2 Ga–O and 3 Zn–O", "bonds_made": "1 Ga–O and 2 Zn–O"}, "atoms_within_3.5_Å_xyz": "H 0.00 0.00 0.00; Ga -0.50 -0.97 1.12; Ga -0.34 1.08 -1.80; O 0.27 2.30 -0.58; O -1.81 0.01 -1.93; O 2.30 -1.23 -0.47; O -1.04 0.19 2.50; O -1.71 -2.11 0.32; O 0.88 -2.03 1.71; Ga 2.45 -0.78 1.31; O 1.10 0.21 -2.67; O 1.65 0.60 2.41; Zn -2.97 -0.80 -0.53; Zn 2.79 0.34 -1.53; O -3.07 0.95 0.28; Ga 0.45 2.07 2.45; Ga -2.36 1.34 1.89", "H's_wavenumbers_cm⁻¹": [1938, 703, 680], "highest_filled_Kohn–Sham_level_with_over_8%_on_H,_where_near_or_over_the_valence_edge_eV": {"HSE06": -3.04, "DD-PBE0": -4.34, "HISS": -3.95, "HSE06, relaxed": -3.06}, "formation_energy_eV": {"r²SCAN": 1.09, "HSE06": 0.95, "DD-PBE0": 0.39, "HISS": 0.53, "HSE06, relaxed": 0.93}, "of_which_the_images'_correction_in_r²SCAN_eV": 0.1, "to_add_for_a_free_energy_eV": {"for its H, against 0.05 bar of H₂": {"100 °C": 0.32}}}, {"charge": "−1", "searched_as": "a hydroxyl beside two trapped electrons", "starting_structures": "85, of which 21 went to another place or bonding and 6 gave electrons to the conduction band. The structure given was relaxed from a minimum of another search in this cell", "hydrogen_is": "a hydroxyl", "hydrogen": [{"nearest_O_Å": 0.993, "next_O_Å": 1.73, "between_those_O_Å": 2.69, "nearest_O's_metals": "Ga at 1.86 Å (4 O), Ga at 1.94 Å (4 O)", "Bader_charge_e": 0.64}], "trapped_electrons": {"of_the_highest_filled_level": "Ga with 3 O has 20% (and gains 0.71 e), Ga with 3 O has 18% (and gains 0.59 e)", "closest_of_those_metals": "Ga–Ga at 2.41 Å, against 3.59 in the perfect film"}, "from_the_chosen_site_Å": 3.41, "film's_change": {"furthest_move": "O by 2.06 Å", "move_over_0.5_Å": "3 O and 2 Ga", "bonds_broken": "3 Ga–O", "bonds_made": "2 Ga–O"}, "atoms_within_3.5_Å_xyz": "H 0.00 0.00 0.00; O 0.65 -0.19 0.73; O -1.28 -0.12 -1.15; Ga 1.62 -1.80 0.27; Ga 0.54 0.72 2.34; O 0.30 -2.39 -0.83; Ga -1.60 -1.88 -0.64; Ga -2.01 1.58 -0.82; O -1.61 2.16 0.90; O -2.12 -2.23 1.19; O -1.03 2.56 -1.94; Zn -1.12 -0.37 -3.17; O 2.21 -0.53 -2.52", "H's_wavenumbers_cm⁻¹": [3148, 1224, 820], "trapped_electrons'_Kohn–Sham_level_eV": {"r²SCAN": -1.55, "HSE06": -2.36, "DD-PBE0": -3.56, "HISS": -3.05, "HSE06, relaxed": -2.36}, "formation_energy_eV": {"r²SCAN": 0.67, "HSE06": 0.45, "DD-PBE0": -0.02, "HISS": 0.33, "HSE06, relaxed": 0.42}, "of_which_the_images'_correction_in_r²SCAN_eV": 0.06, "relaxed_at_+1,_in_r²SCAN_at_the_lower_cutoff": {"over_the_form_given_at_+1_eV": 0.26, "film's_furthest_atom_from_its_first_place_Å": 0.54}}], "level_(+1/−1)_from_the_conduction_edge_eV": {"r²SCAN": 0.37, "HSE06": 0.15, "DD-PBE0": -0.33, "HISS": -0.04, "HSE06, relaxed": 0.12}, "that_level_with_each_form_at_−1_eV": {"searched as H⁻ on metal": {"r²SCAN": 0.58, "HSE06": 0.4, "DD-PBE0": -0.13, "HISS": 0.06, "HSE06, relaxed": 0.38}, "searched as a hydroxyl beside two trapped electrons": {"r²SCAN": 0.37, "HSE06": 0.15, "DD-PBE0": -0.33, "HISS": -0.04, "HSE06, relaxed": 0.12}}, "stable_charge_at_the_conduction_edge,_before_any_hop": {"r²SCAN": "+1", "HSE06": "+1", "DD-PBE0": "−1", "HISS": "−1", "HSE06, relaxed": "+1"}, "those_methods_agree_on_it": false, "notes": ["In the first form at −1, the film doesn't go back once the defect is undone, but in r²SCAN stays 0.39 eV over where it began.", "In the second form at −1, the film doesn't go back once the defect is undone, but in r²SCAN stays 0.78 eV over where it began."], "note_on_the_runs": "A run of rough relaxations has up to four, with the time of all and the steps of the longest.", "run_times": ["rough r²SCAN relaxations of a search, in our DFT code, 56 runs (168 to 169 atoms): 104 to 1,965 s each on 4 vCPUs (AMD EPYC, AMD EPYC 9755, Intel Xeon).", "relaxations with a learned potential, and not DFT, 2 runs (169 atoms): 4 to 5 s each on one shared H100.", "r²SCAN relaxation and single point, in our DFT code, 5 runs (168 to 169 atoms): 165 to 251 s each on 8 vCPUs (AMD EPYC, Intel Xeon).", "single points in HSE06, DD-PBE0, HISS, with the search for lower states, in our DFT code, 3 runs (169 atoms): 39 to 51 s each on one H100.", "HSE06 relaxation and single point, in our DFT code, 3 runs (169 atoms): 21 to 25 s each on one H100.", "r²SCAN force constants by finite differences, in our DFT code, 3 runs (169 atoms): 328 to 622 s each on 8 vCPUs (AMD EPYC, AMD EPYC 9755).", "the molecule H₂ in each method, in our DFT code (2 atoms): 56 s on one H200.", "rough r²SCAN relaxations of a search, in our DFT code (168 atoms): 7 s on one H200.", "r²SCAN relaxation and single point, in our DFT code (168 atoms): 11 s on one H200.", "single points in HSE06, DD-PBE0, HISS, with the search for lower states, in our DFT code (168 atoms): 36 s on one H200.", "HSE06 relaxation and single point, in our DFT code (168 atoms): 18 s on one H200.", "single points in r²SCAN, HSE06, DD-PBE0, HISS, with the search for lower states, in our DFT code (168 atoms): 130 s on one H200.", "single points in HSE06, with the search for lower states, in our DFT code (168 atoms): 34 s on one H200."]}